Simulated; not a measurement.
{"title": "A matched pair for the selective deposition of Si: SiCl₄, with no inhibitor, on bare Ge and on SiO₂", "precursor": "SiCl₄ [silicon tetrachloride]", "series": ["Selective deposition: SiCl₄ [silicon tetrachloride], with no inhibitor, on two surfaces. The first is each member in turn, and the second is amorphous SiO₂ with 4.1 OH per nm²", "Selective deposition: each precursor, with no inhibitor, on two surfaces. The first is bare Ge(100), with buckled dimers (p(2×2)), and the second is amorphous SiO₂ with 4.1 OH per nm²"], "method": "Plane-wave PAW DFT, on periodic slabs. Learned potentials quenched any glass and proposed the poses and paths, and r²SCAN+rVV10 refined the lowest, so it gives the structures, bond lengths and charges. The other functionals' energies are single points on those structures, with hybrids only where the slab has a gap. A lower pose or path may exist, and only a few sorts of first reaction were searched.", "known_errors": "Such calculations failed our test of whether they predict a measured selectivity. A kinetic rule, which we fixed beforehand, turned their energies into a call of growth on one surface, on the other, or with no selectivity. It was right for 22 of 50 published cases (44%), where always saying “no selectivity” is right for 25. Of the 25 selective cases it got 6 and had 3 backwards, and it called 9 of the other 25 selective. Where all the functionals agreed it was right for 19 of 38. On 24 further cases it got 11, as does that same guess. This tests the slabs, the energies and that rule together, and says nothing of any one energy's accuracy. The simpler comparisons of rates that are given here weren't tested themselves, and neither they nor the methods' agreement should be read as a forecast of whether or where a film grows. Each surface is one small, ideal patch, which is taken to stay as it is. A rate is that of the most reactive site that was found, however scarce, so a face with few such sites can seem as reactive as one with many. Steps, grain boundaries, dirt, later reactions, the precursor's decomposition in the gas and the growth of nuclei are left out, so a ratio of first steps' rates isn't a film's selectivity. This method's transition states missed our check against measurements: r²SCAN+rVV10 put 18 of 19, mostly of small molecules on silicon and metals, lower against the gas than experiments do, and was off by 0.38 eV on average (76% of their mean size, or 3.7 decades in a rate at 250 °C), and rev-vdW-DF2 by 0.30 eV (59%). A second check judged r²SCAN+rVV10's mean errors by pass marks that we fixed beforehand. Its measurements are mostly of small molecules, and its desorptions mostly of weakly bound ones, near 200 K. The 55 free-energy barriers to desorption from metals were 22% off, mostly too high, which passes, but is no better than guessing one value for all (rev-vdW-DF2 was 30% off, mostly too low, and misses). Without Au and Ag r²SCAN+rVV10's error is 32%, which would miss. The 31 on bare oxides and graphite were 18% off, which passes (rev-vdW-DF2 was 29% off, and misses). The 20 prefactors of desorption were 1.5 decades off, mostly too high, which only just passes, but is no better than guessing one value for all. The 16 free-energy barriers to a first reaction on metals were 26% off, mostly too low, which misses (rev-vdW-DF2 was 26% off, mostly too low, and misses). The 14 free-energy barriers to a layer's decomposition on metals were 51% off, mostly too high, which misses, and is no better than guessing one value for all (rev-vdW-DF2 was 50% off, and misses). The worst was four times too high, in a perfect layer that left its fragments no free site, and 3 more layers gave no value. The 10 chances that a precursor reacts at a collision were 4.2 decades off, too high in 8, which misses, and is no better than guessing one value for all (rev-vdW-DF2 was 4.0 decades off, too high in 8, and misses). About half of those references are our estimates from the dose that saturates a face, whereas the calculation is for its best site. The 12 chances that H₂ or CH₄ reacts at a collision with a metal were 1.6 decades off, too high in 12, which passes (rev-vdW-DF2 was 1.0 decades off, too high in 10, and passes). The 43 full layers' densities were 27% off, which misses. On metals the outcome was right for 42 of 43 molecules that react on heating, and 18 of 27 that leave whole, which misses. Another 5 of its slowest cases hadn't ended. No rate was checked for a precursor of Mo, Ru or Hf, on a native oxide, or for any precursor on a layer. The SiO₂ slab isn't in its lowest form. The values here count from the slab as it was prepared, unless they say otherwise.", "definitions": "Energies are electronic ones, in eV, with no zero-point term. A binding energy, a top and a reaction energy count from the surface and the molecule apart, and are negative where they lie lower. A reaction's top is its highest saddle, or what stands in for one, and its products may lie higher still. Its barrier is that top above the whole molecule's bound state, as it's given. No barrier was searched between that state and the gas or a path's start, so the desorption barrier is taken as the binding's size. A reaction's values are those of the site where its path was followed, and its product may lie lower at another. A table of the fastest reaction's rates takes each method's own fastest at each temperature. A star marks what is bound to the surface, and ·H a molecule or ligand that has taken up a hydrogen.", "rates": {"about": "Rates are by transition-state theory, from each named method's energies on r²SCAN+rVV10's structures, with a value for each temperature. The spread is the range of the methods' logarithms. rev-vdW-DF2 and optB88-vdW are close kin, so their agreement shows little. Gases are ideal, with their translation, rigid rotation, symmetry number and spin. Calculated vibrations are r²SCAN+rVV10's harmonic ones, of the whole molecule and of the surface's light atoms that it engages. A small imaginary one counts as real, and any under 50 cm⁻¹ is raised to that. Every site is taken to cover 0.2 nm², to match the calculated one, to ignore its neighbours and to trap each molecule that strikes it while it's empty. Desorption follows from that by detailed balance. “At once” marks a constant over kT/h, about 10¹³ s⁻¹, where this theory fails and no spread is given. A reaction's rate is how fast an unreacted site is converted for good, if that were its only reaction. A product can fall back until its by-product leaves, or until a further step uses it up, which is assumed to take a second. Only the time that a site spends unreacted is counted, so a rate can exceed that step's. The rate includes the wait for a molecule, so it can't exceed the collisions, and methods that all reach that limit may still differ on the barrier. Tunnelling, other conformers and a weakly bound molecule's free gliding are left out, so the spread isn't the whole error. These are single steps on an ideal face, and not rates of growth.", "celsius": [400, 500, 600], "pressures_Pa": {"precursor": 10}}, "surfaces": {"bare Ge": {"is": "bare Ge(100), with buckled dimers (p(2×2))", "note": "The p(2×2) buckling stands in for the real face's closely related c(4×2).", "slab's_band_edges_from_the_vacuum_eV": {"r²SCAN+rVV10": {"highest_filled": -5.0, "lowest_empty": -4.58}, "HSE06-D3(BJ)": {"highest_filled": -5.1, "lowest_empty": -4.34}}}, "SiO₂": {"is": "amorphous SiO₂ with 4.1 OH per nm²", "note": "This is one patch of 1.5 nm² of one glass, whose sites differ from each other and from other patches'. It has strained small rings, and hollows about 5 Å deep.", "its_form_here": "These are the values of another form of the surface, 0.02 eV below the prepared one in r²SCAN+rVV10, to which it relaxed once a molecule was taken off.", "slab's_band_edges_from_the_vacuum_eV": {"r²SCAN+rVV10": {"highest_filled": -7.93, "lowest_empty": -1.73}, "HSE06-D3(BJ)": {"highest_filled": -8.87, "lowest_empty": -1.55}}}}, "precursor_on_the_clean_surfaces": {"bare Ge": {"cell": "1.28 nm², 72 atoms before the gas, 2×2 k-points and 510 eV", "doubts": ["Scissions were searched for within a row of dimers. One across the trough between two rows is given only if a pose fell that way, and its top might be lower, as one molecule's was by 0.25 eV."], "whole_molecule": {"held_by": "no bond or hydrogen bond, going by distances", "shortest_distances_Å": {"its Cl to the face's Ge": 3.37}, "binding_energy_eV": {"r²SCAN+rVV10": -0.44, "rev-vdW-DF2": -0.39, "optB88-vdW": -0.52, "HSE06-D3(BJ)": -0.63, "spread": "0.24 eV (55%)"}, "vibrations": "calculated", "desorption": {"log10_rate_constant_per_second": {"r²SCAN+rVV10": [13.1, "at once", "at once"], "rev-vdW-DF2": ["at once", "at once", "at once"], "optB88-vdW": [12.5, 12.8, 13.1], "HSE06-D3(BJ)": [11.6, 12.1, 12.4]}}}, "fastest_reaction_by_r²SCAN+rVV10_at_500_C": {"equation": "SiCl₄ → SiCl₃* + Cl* (one of its paths)", "doubts": ["Some of these results are doubtful; see the notes after them."], "sort": "scission of its Si–Cl bond", "lengths_at_its_top_Å": {"Si–Cl, parting": 2.13, "Si–Ge, forming": 3.0, "Cl–Ge, forming": 2.64}, "barrier_eV": {"r²SCAN+rVV10": 0.44, "rev-vdW-DF2": 0.45, "optB88-vdW": 0.5, "HSE06-D3(BJ)": 0.48, "spread": "0.06 eV (14%)"}, "top_eV": {"r²SCAN+rVV10": 0.01, "rev-vdW-DF2": 0.06, "optB88-vdW": -0.03, "HSE06-D3(BJ)": -0.15, "spread": "0.21 eV"}, "reaction_energy_eV": {"r²SCAN+rVV10": -1.68, "rev-vdW-DF2": -1.43, "optB88-vdW": -1.57, "HSE06-D3(BJ)": -1.94, "spread": "0.51 eV (30%)"}, "vibrations": "calculated", "log10_prefactor_per_second_at_500_C": 12.0, "notes_on_the_results": {"doubts": ["By r²SCAN+rVV10 at 500 °C its product mostly falls back, so its rate rests on the assumed further step, and would be higher if that is quicker.", "Another proposed path, which might be lower, came to nothing in DFT."]}}, "log10_rate_of_the_fastest_reaction_per_site_per_second": {"r²SCAN+rVV10": [-0.4, -1.2, -2.3], "rev-vdW-DF2": [-1.6, -2.8, -3.8], "optB88-vdW": [-0.6, -1.9, -3.0], "HSE06-D3(BJ)": [0.9, 0.4, -0.8], "spread": [2.5, 3.2, 3.0]}, "other_reactions": [{"equation": "SiCl₄ → SiCl₃* + Cl* (one of its paths)", "r²SCAN+rVV10": {"reaction_energy_eV": -1.75}, "notes_on_the_results": {"doubts": ["No path was found."]}}]}, "SiO₂": {"cell": "1.45 nm², 101 atoms before the gas, 1×1 k-points and 540 eV", "whole_molecule": {"held_by": "1 hydrogen bond between its Cl and the face's H", "shortest_distances_Å": {"its Cl to the face's H": 2.3}, "bader_charge_of_the_bound_molecule_e": 0.03, "binding_energy_eV": {"r²SCAN+rVV10": -0.59, "rev-vdW-DF2": -0.54, "optB88-vdW": -0.79, "HSE06-D3(BJ)": -0.75, "ωB97M-V": -0.62, "spread": "0.25 eV (42%)"}, "vibrations": "calculated", "desorption": {"log10_prefactor_per_second_at_500_C": 15.3, "log10_rate_constant_per_second": {"r²SCAN+rVV10": [12.2, 12.6, 12.9], "rev-vdW-DF2": [12.5, 12.9, 13.1], "optB88-vdW": [10.7, 11.3, 11.7], "HSE06-D3(BJ)": [10.9, 11.5, 11.9], "ωB97M-V": [11.9, 12.4, 12.7], "spread": [1.8, 1.6, 1.4]}}}, "fastest_reaction_by_r²SCAN+rVV10_at_500_C": {"equation": "O–H* + SiCl₄ → O–SiCl₃* + HCl", "doubts": ["Some of these results are doubtful; see the notes after them."], "sort": "exchange of its Cl with the face's O–H", "lengths_at_its_top_Å": {"O–H, parting": 1.02, "Si–Cl, parting": 2.8, "H–Cl, forming": 2.19, "Si–O, forming": 1.76}, "barrier_eV": {"r²SCAN+rVV10": 1.0, "rev-vdW-DF2": 1.06, "optB88-vdW": 1.14, "HSE06-D3(BJ)": 1.16, "ωB97M-V": 1.05, "spread": "0.16 eV (16%)"}, "top_eV": {"r²SCAN+rVV10": 0.42, "rev-vdW-DF2": 0.51, "optB88-vdW": 0.36, "HSE06-D3(BJ)": 0.41, "ωB97M-V": 0.43, "spread": "0.15 eV (36%)"}, "desorption_barrier_of_the_by_product_eV": {"r²SCAN+rVV10": 0.32, "rev-vdW-DF2": 0.27, "optB88-vdW": 0.32, "HSE06-D3(BJ)": 0.32, "ωB97M-V": 0.25, "spread": "0.07 eV (22%)"}, "vibrations": "calculated", "log10_prefactor_per_second_at_500_C": 10.6, "notes_on_the_results": {"doubts": ["An approximate top stands in for its transition state, so its rate is rough.", "Its top is a saddle that a separate search of ours found, and wasn't converged again here."]}}, "log10_rate_of_the_fastest_reaction_per_site_per_second": {"r²SCAN+rVV10": [-4.4, -3.9, -3.5], "rev-vdW-DF2": [-5.1, -4.5, -4.1], "optB88-vdW": [-3.9, -3.5, -3.2], "HSE06-D3(BJ)": [-4.3, -3.8, -3.5], "ωB97M-V": [-4.5, -4.0, -3.6], "spread": [1.2, 1.0, 0.9]}}}, "comparison": {"about": "These are calculated steps on ideal slabs, and no forecast of whether or where a film grows, even where the methods agree. A rule that we built on such steps called 22 of 50 published cases of selective deposition rightly (44%), where always saying “no selectivity” gets 25. What follows comes from the same states as the rates above. The precursor's uptake is how often an empty site gains it for at least a second. Where the bound molecule stays that long, every collision is assumed to count, less any that a calculated saddle before that state turns back. Otherwise it's the collisions times the chance of its likeliest reaction that leaves its central atom there. It has a range where a product can fall back or carry that atom off, or where the whole molecule, if it ignored its neighbours, would fill most sites but leaves within a second, as the further step that uses that state up takes a second or no time. Where r²SCAN+rVV10 has a by-product leave within that second, its calculated exit is the further step, and gives no range.", "log10_of_the_precursor's_uptake_on_bare Ge_over_that_on_SiO₂": {"r²SCAN+rVV10": [4.0, "2.7 to 3.8", "1.2 to 3.5"], "rev-vdW-DF2": [3.5, "1.7 to 4.0", "0.3 to 3.8"], "optB88-vdW": [3.3, "1.6 to 3.6", "0.2 to 3.3"], "HSE06-D3(BJ)": [5.2, 4.2, "2.6 to 4.4"], "spread": [1.9, 2.6, 2.4]}, "at_500_C": "By r²SCAN+rVV10, on bare Ge the precursor is taken up by reacting (SiCl₄ → SiCl₃* + Cl* (one of its paths)), at about 10^-1 s⁻¹, or at about 10^0 s⁻¹ if that product, which can fall back, is used up at once. On bare Ge that reaction may have an easier way than the one that is given, so the rate may be too low. On bare Ge a reaction whose path wasn't found could be faster. On SiO₂ the precursor is taken up by reacting (O–H* + SiCl₄ → O–SiCl₃* + HCl), at very roughly 10^-4 s⁻¹. On SiO₂ the top is approximate, so the rate is rough. Its calculated uptake is at least tenfold faster on bare Ge by all 4 methods."}, "run_times": {"about": "Measured hours of all the calculations that this pair draws on, most of which other records share. A card is a GPU.", "programs": ["dft", "dft", "PET-MAD-S 1.6.0", "simple-dftd3 1.7"], "r²SCAN+rVV10": {"core_hours": 122.26}, "rev-vdW-DF2": {"core_hours": 8.14}, "optB88-vdW": {"core_hours": 5.84}, "HSE06-D3(BJ)": {"core_hours": 33.06, "card_hours": 0.02}, "ωB97M-V": {"core_hours": 6.26, "card_hours": 0.06}, "searches, and other runs": {"core_hours": 38.61, "card_hours": 0.04}}}